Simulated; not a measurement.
{"step": "Si3H8* → SiH3SiHSiH3* + H*", "face": "Ti₅Si₃(0001)", "about": "Part of a network of reactions for the thermal atomic layer deposition of Ti5Si3 on itself. The slab was cut from the crystal at rev-vdW-DF2's lattice (a = 7.444, c = 5.105 Å), and is 7.7 Å thick, with its lowest 53% of atoms held and Si and Ti outermost. In rev-vdW-DF2 it had the lowest surface energy of 13 endings of 3 low-index faces that aren't polar, each in its smallest cell, at chemical potentials midway between those of the film's equilibria with its two neighbouring solids. It's a magnet in rev-vdW-DF2, with up to 0.3 μB on an atom, and the learned potentials that proposed its structures take no spin. In rev-vdW-DF2's tests of this slab with Cl, CO and an adatom, a finer k-mesh than the energies' moved an energy of adsorption by up to 0.005 eV (0.2%), and more held layers by 0.08 eV (3.8%), where the percentages are of those energies' mean size. The moments lie in the slab's held underside, and the calculated crystal has none. They vary by a few μB a cell with the method and the k-mesh, at little cost in energy. r²SCAN+rVV10 would make the clean slab a stronger magnet, and 10 meV an atom lower than without spin, but that state isn't used.", "method": "Plane-wave PAW DFT in our DFT code. rev-vdW-DF2 made the structures and vibrations, from starts that learned potentials proposed, and r²SCAN+rVV10, optB88-vdW and RPBE are single points on those structures. optB88-vdW is close kin to rev-vdW-DF2, so their agreement shows little, and RPBE has no dispersion, so it binds large fragments too weakly. A star marks what is adsorbed. Each fragment is alone in its cell on a clean face, where a film that grows is crowded and rough. Energies are electronic, with no zero-point energy unless they say so. The slab is Ti54Si36, with its lowest 48 atoms held, in a cell of 1.44 nm² by 25 Å, with a dipole correction. Its k-mesh is 2×2 shifted for structures and 3×3 shifted for energies, which are extrapolated from a Gaussian smearing of 0.2 eV. Each energy had a search for lower electronic states. rev-vdW-DF2's also tested for a magnet, and the other methods have spin only where it found one. Wavenumbers are with the slab held still, so by the reduced mass the stretch of a bond to one of its atoms is too low, by up to about half where that atom is much the lighter. Reactants and products are each at their lowest found, and apart, from runs that aren't among those timed here. For a metal complex that any cycle doses, a whole silane, H2, O2, O3 and N2O, that is only among the forms in which it lands from the gas. Free molecules and solids were relaxed in rev-vdW-DF2 too, in cells and meshes of their own, and each method has one cutoff for them and the slab. Atoms count as bonded within 1.22 times the sum of their covalent radii plus 0.1 Å, and hollows of different stacking aren't told apart.", "search": "The learned potential PET-MAD began 18 scans and 40 guesses with the bonds half made, and refined the lowest, which it also tried at 24 other places. Another learned potential climbed from 32 copies of the lowest tops. DFT tried 3 of the lowest paths, and a lower one may exist. Moves between sites and conformers are taken to be faster than the step. One calculator jumped between all these structures, which is the likely cause of any warning on its trajectory's energy.", "known_errors": ["Against 15 barriers of small molecules on Ru, Rh, Ir and NiAl, derived from measurements (three are those of functionals that match molecular beams, one of them RPBE), the mean absolute error was 0.41 eV (46% of the mean size) in rev-vdW-DF2, 0.50 (55%) in r²SCAN+rVV10, 0.35 (39%) in optB88-vdW and 0.16 (18%) in RPBE. On average rev-vdW-DF2 put the 7 from the gas 0.56 eV (77%) too low, the 5 splittings on the surface 0.29 eV (31%) too low and the 3 recombinations 0.28 eV (22%) too high. In rev-vdW-DF2, 29 differences between them of over 0.2 eV (0.87 on average) were 58% off, and 86% had the right sign. So rev-vdW-DF2 missed our pass mark (0.2 eV and 25%, with differences under 50% off and 85% right in sign). RPBE met it. Trends between faces are barely tested. No measured case had a halogen, a precursor or a large ligand, or was on Mo or a silicide.", "A random 162 steps were searched again on PET-MAD alone, about three times as hard and from another seed. In rev-vdW-DF2 its top was over 0.1 eV lower (about 14% of a typical barrier) in 24, and that much higher in 11. Only 10 of the lower ones were converged saddles that lead to the products, and those were at most 0.5 eV lower.", "As a test of the program alone, VASP made r²SCAN+rVV10 single points on the same structures for 1099 steps of smaller fragments without spin. Its barriers differed from our DFT code's by a mean 0.004 eV (0.6% of their mean size), and by at most 0.03."], "outcome": "The top is a saddle that was converged on DFT's forces, with a negative curvature along its mode. DFT relaxations from its two sides gave the structures before and after it. Those could stop at 0.05 eV/Å, so either may be a shelf and no true minimum.", "top_above_the_reactants_eV": {"rev-vdW-DF2": 0.27, "r²SCAN+rVV10": 0.31, "optB88-vdW": 0.26, "RPBE": 0.29, "range": "0.05 eV, 18% of their mean size (0.05 eV without RPBE)"}, "top_above_the_free_molecule_eV": {"rev-vdW-DF2": -2.37, "r²SCAN+rVV10": -2.43, "optB88-vdW": -2.27, "RPBE": -1.18, "range": "1.25 eV, 61% of their mean size (0.16 eV without RPBE)", "signs": "agree"}, "reaction_energy_eV": {"rev-vdW-DF2": -1.69, "r²SCAN+rVV10": -1.8, "optB88-vdW": -1.61, "RPBE": -1.41, "range": "0.39 eV, 24% of their mean size (0.19 eV without RPBE)", "signs": "agree"}, "rates": {"about": "By transition-state theory, at kT/h over the highest in free energy of the top and the two sides, with no tunnelling, diffusion or count of equivalent paths. Where two fragments meet, a constant is per site, and is to be multiplied by both coverages. The adsorbate's atoms vibrate harmonically on a rigid slab, with imaginary modes and those under 50 cm⁻¹ raised to that, which understates the entropy of what is loosely bound.", "°C": [200, 300, 400], "forward": {"rev-vdW-DF2_zero_point_change_to_the_top_eV": -0.06, "rev-vdW-DF2_prefactor_over_the_top_at_300_°C_per_s": "6.0e+12", "log10_rate_constant_per_s": {"rev-vdW-DF2": [10.4, 10.9, 11.2], "r²SCAN+rVV10": [10.0, 10.5, 10.9], "optB88-vdW": [10.5, 11.0, 11.3], "RPBE": [10.2, 10.7, 11.1], "range": [0.5, 0.5, 0.4], "range_without_RPBE": [0.5, 0.5, 0.4]}}, "backward": {"rev-vdW-DF2_zero_point_change_to_the_top_eV": -0.07, "rev-vdW-DF2_prefactor_over_the_top_at_300_°C_per_s": "7.6e+13", "log10_rate_constant_per_s": {"rev-vdW-DF2": [-6.3, -2.7, -0.2], "r²SCAN+rVV10": [-8.0, -4.1, -1.3], "optB88-vdW": [-5.4, -2.0, 0.5], "RPBE": [-3.6, -0.5, 1.7], "range": [4.4, 3.6, 3.0], "range_without_RPBE": [2.6, 2.1, 1.8]}}, "from_the_gas": {"about": "Of an ideal gas that is trapped at every collision, and then either leaves or takes this step, on 15 sites a nm².", "collisions_per_site_and_s_at_10_Pa": [8400.0, 7600.0, 7000.0], "log10_chance_per_collision": {"rev-vdW-DF2": [0.0, 0.0, 0.0], "r²SCAN+rVV10": [0.0, 0.0, 0.0], "optB88-vdW": [0.0, 0.0, 0.0], "RPBE": [0.0, 0.0, 0.0], "range": [0.0, 0.0, 0.0], "range_without_RPBE": [0.0, 0.0, 0.0]}}}, "in_rev-vdW-DF2": {"apart": {"Si3H8*": "Si to 1 Ti; H to 1 Ti (×3); Si to 3 Ti", "H*": "H to 3 Ti", "SiH3SiHSiH3*": "Si to 1 Ti (×2); H to 1 Ti (×3); Si to 3 Ti"}, "along_the_path": {"before": {"eV_against_the_top_on_the_structures_mesh": -0.27, "parting_Si5–H6_Å": 1.68, "bonded": "Si to 3 Ti; H to 1 Ti (×3); Si to 1 Ti"}, "top": {"eV_against_the_top_on_the_structures_mesh": 0.0, "parting_Si5–H6_Å": 2.44, "bonded": "Si to 3 Ti; H to 1 Ti (×3); Si to 1 Ti"}, "after": {"eV_against_the_top_on_the_structures_mesh": -0.15, "parting_Si5–H6_Å": 3.11, "bonded": "Si to 3 Ti; H to 1 Si and 1 Ti; H to 1 Ti (×2); Si to 1 Ti"}}, "at_the_top": {"bonds_to_the_slab_Å": {"Si5–Ti(s)": [2.6, 2.61, 2.79], "H6–Ti(s)": [1.78], "H7–Ti(s)": [1.95], "Si8–Ti(s)": [2.77], "H11–Ti(s)": [1.98]}, "own_bonds_Å": {"Si1–H2": 1.49, "Si1–H3": 1.5, "Si1–H4": 1.49, "Si1–Si5": 2.35, "Si5–H7": 1.61, "Si5–Si8": 2.37, "Si8–H9": 1.49, "Si8–H10": 1.49, "Si8–H11": 1.56}, "bader_charge_e": -1.04, "bader_charges_e": {"Si1": 2.0, "Si5": 0.2, "Si8": 1.68}, "work_function_eV": {"clean": 4.54, "with_it": 4.61}, "d_band_centre_of_the_bonded_atoms_when_clean_eV": 0.95, "moment_of_the_cell_μB": {"clean": 2.07, "with_it": 3.42}, "largest_move_of_a_slab_atom_Å": 0.23, "wavenumbers_cm-1": "362i 54 69 78 118 168 179 192 208 280 382 398 435 447 501 516 571 593 765 834 893 902 917 1121 1130 1466 1543 1738 2119 2141 2142 2155 2162", "structure_Å": "Si1 0.00 0.00 3.70; H2 1.34 -0.57 3.35; H3 -0.57 -0.78 4.85; H4 0.14 1.43 4.12; Si5 -1.37 -0.09 1.79; H6 0.55 1.37 1.41; H7 -1.67 -1.67 1.78; Si8 -3.35 0.76 2.78; H9 -4.23 -0.24 3.45; H10 -3.07 1.90 3.71; H11 -4.24 1.41 1.69; Ti(s) -1.62 -1.80 -0.16; Ti(s) -3.24 0.98 0.02; Ti(s) -0.06 0.95 -0.21"}}, "doubts": ["Some of these results are doubtful; see the notes after them."], "notes_on_the_results": {"doubts": ["Si3H8* has no spin in r²SCAN+rVV10, which would make the slab a stronger magnet. Its energy includes rev-vdW-DF2's change with spin less the clean slab's, of -0.02 eV.", "Si3H8* had the program's warning on its electronic state: unconfirmed state.", "H* has no spin in r²SCAN+rVV10, which would make the slab a stronger magnet. Its energy includes rev-vdW-DF2's change with spin less the clean slab's, of -0.03 eV.", "H* had the program's warning on its electronic state: changed order, unconfirmed state.", "SiH3SiHSiH3* has no spin in r²SCAN+rVV10, which would make the slab a stronger magnet. Its energy includes rev-vdW-DF2's change with spin less the clean slab's, of -0.01 eV.", "SiH3SiHSiH3* had the program's warning on its electronic state: unconfirmed state.", "The top has no spin in r²SCAN+rVV10, which would make the slab a stronger magnet. Its energy includes rev-vdW-DF2's change with spin less the clean slab's, of -0.02 eV.", "The top had the program's warning on its electronic state: changed order, unconfirmed state.", "On PET-MAD the molecule broke as it landed in 62 of 112 tries, so it probably also has a faster way to split than this one."]}, "run_times": ["a search for a fragment's poses with the learned potential PET-MAD (101 atoms): 1,584 s on 16 vCPUs (Intel Xeon).", "a search for a step's saddles with the learned potential PET-MAD (101 atoms): 3,218 s on 16 vCPUs (Intel Xeon).", "rev-vdW-DF2 search for a saddle and its ends in our DFT code, with the learned potential PET-MAD choosing the steps, 2 runs (101 atoms): 1,212 to 1,810 s each on 16 vCPUs (AMD EPYC).", "rev-vdW-DF2 relaxation of a slab in our DFT code (90 atoms): 360 s on 16 vCPUs (AMD EPYC).", "rev-vdW-DF2 single point on a slab in our DFT code, with a search for lower electronic states, 4 runs (90 to 101 atoms): 38 to 9,352 s each on 16 vCPUs (AMD EPYC, Intel Xeon).", "r²SCAN+rVV10 single point on a slab in our DFT code, with a search for lower electronic states, 2 runs (90 to 101 atoms): 215 to 334 s each on 16 vCPUs (AMD EPYC, Intel Xeon).", "optB88-vdW single point on a slab in our DFT code, with a search for lower electronic states (90 atoms): 889 s on 16 vCPUs (AMD EPYC).", "RPBE single point on a slab in our DFT code, with a search for lower electronic states (90 atoms): 1,175 s on 16 vCPUs (AMD EPYC).", "searches for saddles and their ends with a learned potential, and not DFT (101 atoms): 32 s on one shared H100.", "rev-vdW-DF2 single point on a slab in our DFT code, with a search for lower electronic states (101 atoms): 740 s on 32 vCPUs (AMD EPYC).", "optB88-vdW single point on a slab in our DFT code, with a search for lower electronic states (101 atoms): 402 s on 32 vCPUs (AMD EPYC).", "RPBE single point on a slab in our DFT code, with a search for lower electronic states (101 atoms): 348 s on 32 vCPUs (AMD EPYC).", "rev-vdW-DF2 force constants of an adsorbate by finite differences in our DFT code, 2 runs (101 atoms): 1,051 to 1,414 s each on 16 vCPUs (AMD EPYC)."]}